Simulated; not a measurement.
{"step": "Rh(C2H5)F2* → Rh(C2H5)F* + F*", "face": "RhAl(110)", "about": "Part of a network of reactions for the thermal atomic layer deposition of RhAl on itself. The slab was cut from the crystal at rev-vdW-DF2's lattice (a = 2.990 Å), and is 6.4 Å thick, with its lowest 50% of atoms held and Al and Rh outermost. In rev-vdW-DF2 it had the lowest surface energy of 8 endings of 5 low-index faces that aren't polar, each in its smallest cell, at chemical potentials midway between those of the film's equilibria with its two neighbouring solids. In rev-vdW-DF2's tests of this slab with Cl, CO and an adatom, a finer k-mesh than the energies' moved an energy of adsorption by up to 0.04 eV (2.3%), a wider cell (where the site was the same) by 0.009 eV (0.5%), and more held layers by 0.06 eV (3.7%), where the percentages are of those energies' mean size.", "method": "Plane-wave PAW DFT in our DFT code. rev-vdW-DF2 made the structures and vibrations, from starts that learned potentials proposed, and r²SCAN+rVV10, optB88-vdW and RPBE are single points on those structures. optB88-vdW is close kin to rev-vdW-DF2, so their agreement shows little, and RPBE has no dispersion, so it binds large fragments too weakly. A star marks what is adsorbed. Each fragment is alone in its cell on a clean face, where a film that grows is crowded and rough. Energies are electronic, with no zero-point energy unless they say so. The slab is Al32Rh32, with its lowest 32 atoms held, in a cell of 1.01 nm² by 25 Å, with a dipole correction. Its k-mesh is 2×2 shifted for structures and 3×3 for energies, which are extrapolated from a Gaussian smearing of 0.2 eV. Each energy had a search for lower electronic states. rev-vdW-DF2's also tested for a magnet, and the other methods have spin only where it found one. Wavenumbers are with the slab held still, so by the reduced mass the stretch of a bond to one of its atoms is too low, by up to about half where that atom is much the lighter. Reactants and products are each at their lowest found, and apart, from runs that aren't among those timed here. Atoms count as bonded within 1.22 times the sum of their covalent radii plus 0.1 Å, and hollows of different stacking aren't told apart.", "search": "The learned potential PET-MAD began 18 scans and 40 guesses with the bonds half made, and refined the lowest, which it also tried at 24 other places. Another learned potential climbed from 32 copies of the lowest tops. DFT tried 5 of the lowest paths, and a lower one may exist. Moves between sites and conformers are taken to be faster than the step. One calculator jumped between all these structures, which is the likely cause of any warning on its trajectory's energy.", "known_errors": ["Against 15 barriers of small molecules on Ru, Rh, Ir and NiAl, derived from measurements (three are those of functionals that match molecular beams, one of them RPBE), the mean absolute error was 0.41 eV (46% of the mean size) in rev-vdW-DF2, 0.50 (55%) in r²SCAN+rVV10, 0.35 (39%) in optB88-vdW and 0.16 (18%) in RPBE. On average rev-vdW-DF2 put the 7 from the gas 0.56 eV (77%) too low, the 5 splittings on the surface 0.29 eV (31%) too low and the 3 recombinations 0.28 eV (22%) too high. In rev-vdW-DF2, 29 differences between them of over 0.2 eV (0.87 on average) were 58% off, and 86% had the right sign. So rev-vdW-DF2 missed our pass mark (0.2 eV and 25%, with differences under 50% off and 85% right in sign). RPBE met it. Trends between faces are barely tested. No measured case had a halogen, a precursor or a large ligand, or was on Mo or a silicide.", "In all 26 whole reactions that were checked against tabulated enthalpies (of metal halides, carbonyls and RuO₄), all four methods put the way from the gaseous precursor to the film too far uphill, by a mean 1.6 to 1.9 eV a molecule (47% to 57% of the mean size). Their spread doesn't show this error, and how it's shared among the steps is unknown.", "A random 162 steps were searched again on PET-MAD alone, about three times as hard and from another seed. In rev-vdW-DF2 its top was over 0.1 eV lower (about 14% of a typical barrier) in 24, and that much higher in 11. Only 10 of the lower ones were converged saddles that lead to the products, and those were at most 0.5 eV lower.", "As a test of the program alone, VASP made r²SCAN+rVV10 single points on the same structures for 1099 steps of smaller fragments without spin. Its barriers differed from our DFT code's by a mean 0.004 eV (0.6% of their mean size), and by at most 0.03."], "outcome": "The top is a saddle that was converged on DFT's forces, with a negative curvature along its mode. DFT relaxations from its two sides gave the structures before and after it. Those could stop at 0.05 eV/Å, so either may be a shelf and no true minimum.", "top_above_the_reactants_eV": {"rev-vdW-DF2": 0.45, "r²SCAN+rVV10": 0.56, "optB88-vdW": 0.41, "RPBE": 0.5, "range": "0.15 eV, 31% of their mean size (0.15 eV without RPBE)"}, "reaction_energy_eV": {"rev-vdW-DF2": -0.09, "r²SCAN+rVV10": 0.03, "optB88-vdW": -0.11, "RPBE": -0.04, "range": "0.14 eV, of values near zero (0.14 eV without RPBE)", "signs": "too near zero to tell"}, "rates": {"about": "By transition-state theory, at kT/h over the highest in free energy of the top and the two sides, with no tunnelling, diffusion or count of equivalent paths. Where two fragments meet, a constant is per site, and is to be multiplied by both coverages. The adsorbate's atoms vibrate harmonically on a rigid slab, with imaginary modes and those under 50 cm⁻¹ raised to that, which understates the entropy of what is loosely bound.", "°C": [200, 300, 400], "forward": {"rev-vdW-DF2_zero_point_change_to_the_top_eV": -0.05, "rev-vdW-DF2_prefactor_over_the_top_at_300_°C_per_s": "5.4e+12", "log10_rate_constant_per_s": {"rev-vdW-DF2": [8.4, 9.2, 9.8], "r²SCAN+rVV10": [7.3, 8.2, 8.9], "optB88-vdW": [8.8, 9.5, 10.0], "RPBE": [7.9, 8.8, 9.4], "range": [1.5, 1.3, 1.1], "range_without_RPBE": [1.5, 1.3, 1.1]}}, "backward": {"rev-vdW-DF2_zero_point_change_to_the_top_eV": 0.0, "rev-vdW-DF2_prefactor_over_the_top_at_300_°C_per_s": "7.3e+11", "log10_rate_constant_per_s": {"rev-vdW-DF2": [6.1, 7.1, 7.8], "r²SCAN+rVV10": [6.2, 7.2, 7.9], "optB88-vdW": [6.3, 7.2, 7.9], "RPBE": [6.1, 7.1, 7.8], "range": [0.2, 0.1, 0.1], "range_without_RPBE": [0.2, 0.1, 0.1]}}}, "in_rev-vdW-DF2": {"apart": {"Rh(C2H5)F2*": "Rh to 2 Al and 2 Rh; F to 1 Al (×2)", "Rh(C2H5)F*": "Rh to 2 Al and 2 Rh; F to 1 Al", "F*": "F to 1 Al"}, "along_the_path": {"before": {"eV_against_the_top_on_the_structures_mesh": -0.05, "parting_Rh1–F10_Å": 2.11, "bonded": "Rh to 1 Al and 1 Rh; F to 1 Al (×2)"}, "top": {"eV_against_the_top_on_the_structures_mesh": 0.0, "parting_Rh1–F10_Å": 2.21, "bonded": "Rh to 1 Al and 1 Rh; F to 1 Al (×2)"}, "after": {"eV_against_the_top_on_the_structures_mesh": -0.75, "parting_Rh1–F10_Å": 3.69, "bonded": "Rh to 2 Al and 2 Rh; F to 1 Al (×2)"}}, "at_the_top": {"bonds_to_the_slab_Å": {"Rh1–Rh(s)": [2.53], "Rh1–Al(s)": [2.65], "F9–Al(s)": [1.79], "F10–Al(s)": [1.8]}, "own_bonds_Å": {"Rh1–C2": 2.05, "Rh1–C5": 2.43, "C2–C5": 1.5, "Rh1–H7": 1.99, "C5–H7": 1.15, "Rh1–F9": 2.27, "Rh1–F10": 2.21}, "bader_charge_e": -1.38, "bader_charges_e": {"Rh1": 0.26, "C2": -0.09, "C5": -0.01, "F9": -0.84, "F10": -0.83}, "work_function_eV": {"clean": 5.05, "with_it": 4.47}, "d_band_centre_of_the_bonded_atoms_when_clean_eV": -1.61, "largest_move_of_a_slab_atom_Å": 0.37, "wavenumbers_cm-1": "65i 46 65 84 94 117 120 149 195 246 248 289 405 411 481 700 878 897 1024 1079 1128 1339 1387 1427 1447 2490 2969 2975 3036 3054", "structure_Å": "Rh1 0.00 0.00 2.05; C2 -0.44 1.73 3.05; H3 0.23 2.57 2.80; H4 -1.49 2.00 2.94; C5 -0.08 0.96 4.28; H6 0.83 1.32 4.78; H7 0.15 -0.14 4.03; H8 -0.92 0.86 4.99; F9 2.21 -0.55 2.06; F10 -2.14 -0.56 2.04; Al(s) -0.80 1.53 0.05; Rh(s) 0.12 -0.95 -0.30; Al(s) 2.66 -0.92 0.37; Al(s) -2.50 -0.87 0.30"}}, "run_times": ["a search for a fragment's poses with the learned potential PET-MAD (74 atoms): 530 s on 16 vCPUs (AMD EPYC).", "a search for a step's saddles with the learned potential PET-MAD (74 atoms): 865 s on 16 vCPUs (AMD EPYC).", "rev-vdW-DF2 search for a saddle and its ends in our DFT code, with the learned potential PET-MAD choosing the steps, 2 runs (74 atoms): 376 to 1,090 s each on 16 vCPUs (AMD EPYC).", "rev-vdW-DF2 relaxation of a slab in our DFT code (64 atoms): 21 s on 16 vCPUs (AMD EPYC).", "rev-vdW-DF2 single point on a slab in our DFT code, with a search for lower electronic states, 3 runs (64 to 74 atoms): 12 to 281 s each on 16 vCPUs (AMD EPYC).", "r²SCAN+rVV10 single point on a slab in our DFT code, with a search for lower electronic states, 2 runs (64 to 74 atoms): 72 to 108 s each on 16 vCPUs (AMD EPYC).", "optB88-vdW single point on a slab in our DFT code, with a search for lower electronic states, 2 runs (64 to 74 atoms): 21 to 55 s each on 16 vCPUs (AMD EPYC, Intel Xeon).", "RPBE single point on a slab in our DFT code, with a search for lower electronic states, 2 runs (64 to 74 atoms): 18 to 82 s each on 16 vCPUs (AMD EPYC, Intel Xeon).", "searches for saddles and their ends with a learned potential, and not DFT (74 atoms): 21 s on one shared H100.", "rev-vdW-DF2 force constants of an adsorbate by finite differences in our DFT code, 2 runs (74 atoms): 255 to 313 s each on 16 vCPUs (AMD EPYC)."]}